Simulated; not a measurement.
{"formula": "Ba2Ga2Ge", "space_group": "C2/m", "property": "orbital make-up of the electronic states", "method": {"name": "r²SCAN, with Löwdin's projections of the states", "program": "our DFT code", "known_error": "In our tests on 61 crystals, our DFT code and VASP agreed within 0.05 eV on a centre and 1 point on a share nine times in ten, but another choice of orbitals often changes a share by 10 to 60% of itself, and typically moves a centre by 0.1 eV, or by 0.3 for an early metal's d and 0.7 for a metal's p."}, "notes": ["Our DFT code projects the states on free atoms' orbitals, made orthogonal by Löwdin's method, and our own script averages over energy, so counts and shares are approximate.", "A shell's centre is the mean energy of the middle 80% of its filled states, over all its element's atoms, and its marks are the means around their 10% and 90% points. Its count includes its share of the bonds, so a formally empty shell has one too.", "Energies are from the Fermi level, and states are counted down to −17 eV. A shell may have gaps between its marks, so its centre is a mean and needn't be a level. Weight in a distant band can pull a mark far out, and the centre too.", "Densities of states are of both spins, and are converged to about 5%, except beside narrow peaks and in dips. Those at the Fermi level are averaged over about 0.1 eV, so beside a steep edge they take in its tail.", "The rest of the states lies in shells that aren't named, such as most elements' outer s, or in no orbital, as between the atoms. Most metals' empty p shells aren't projected on, so their neighbours' counts and shares take in part of that weight.", "The empty d shell of Ba is projected on for the shares, and not for the counts.", "The d shell of Ba is wide enough to take in part of the neighbours' states, so its weight at the Fermi level can be too high.", "These states are calculated without spin–orbit coupling, which would split Ba 5p."], "values": {"filled_shells": {"Ba 5p": {"electrons_per_atom": 6.0, "centre_eV": -13.98, "lower_mark_eV": -14.3, "upper_mark_eV": -13.5}, "Ga 4s": {"electrons_per_atom": 1.4, "centre_eV": -6.08, "lower_mark_eV": -9.1, "upper_mark_eV": -3.2}, "Ga 4p": {"electrons_per_atom": 2.6, "centre_eV": -2.08, "lower_mark_eV": -8.4, "upper_mark_eV": -0.4}, "Ge 4s": {"electrons_per_atom": 1.4, "centre_eV": -8.61, "lower_mark_eV": -10.0, "upper_mark_eV": -4.6}, "Ge 4p": {"electrons_per_atom": 3.4, "centre_eV": -2.54, "lower_mark_eV": -6.7, "upper_mark_eV": -1.0}}, "states_at_the_fermi_level_per_eV_per_atom": 0.43, "mean_states_per_eV_per_atom_in_ranges_from_the_fermi_level": {"−1.5 to 0 eV": 0.53, "−0.3 to 0 eV": 0.39, "0 to 0.3 eV": 0.54, "0 to 1.5 eV": 0.59}, "shares_at_the_fermi_level_percent": {"Ba 5d": 46, "Ga 4p": 38, "Ge 4p": 7, "Ga 4s": 2, "Ge 4s": 1, "the rest": 5}, "states_at_the_fermi_level_per_eV_per_atom_of_its_element": {"Ba 5d": 0.49, "Ga 4s": 0.024, "Ga 4p": 0.41, "Ge 4s": 0.017, "Ge 4p": 0.15}}, "structure": {"cell": {"a": 12.766, "b": 4.341, "c": 11.909, "beta": 110.23}, "sites": [["Ba", "4i", 0.0989, 0, 0.3997], ["Ba", "4i", 0.2912, 0, 0.8612], ["Ga", "4i", 0.0255, 0, 0.9098], ["Ga", "4i", 0.3752, 0, 0.3661], ["Ge", "4i", 0.4327, 0, 0.1795]], "relaxed_in": "r²SCAN", "starting_structure": "a calculated one from the Alexandria database"}, "ground_state": {"method": "r²SCAN", "program": "our DFT code", "energy_above_hull_meV_per_atom": 77, "magnetic_order": "none"}, "notes_on_the_results": {"notes": ["Within 1.5 eV of the Fermi level the density of states, per eV and atom and averaged over about 0.1 eV, is highest (0.85) at the lower end of that range. Within 1.5 eV of the Fermi level it is lowest (0.39) at −0.15 eV."]}, "run_times": {"this_property": ["Our DFT code, r²SCAN single point with density of states, 2 runs (10 atoms, 9×9×9 k-mesh, 17×17×17 k-mesh for the density of states): 3.5 to 4.1 min each on 16 vCPUs (AMD EPYC).", "Of these, the runs added for the analysis of the shells (methods run: r²SCAN) used 66 vCPU-minutes.", "Of these, the runs added for the analysis of the Fermi level (methods run: r²SCAN) used 57 vCPU-minutes.", "A calculation may also rest on runs that weren't added for it."]}}